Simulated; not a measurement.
{"formula": "K2ThCl6", "space_group": "P2_1/c", "property": "refractive index and optical absorption", "method": {"name": "r²SCAN+rVV10 by independent particles, moved to HSE06's gap, without excitons, local fields, phonons or spin–orbit coupling", "program": "dft", "known_error": "In our tests on 54 crystals with direct gaps over 1.2 eV, it missed the refractive index measured below the gap by 3% on average, while Abbe numbers were about a quarter too high, and absorption near the edge was often only half the measured."}, "notes": ["The onsets rest on HSE06's gap, which is too narrow in such halides, and leave out excitons, which lower a real edge and so take back part of that error. In our tests on five, that gap lay from 1.5 eV under the measured edge of absorption to 0.3 above it.", "Coordinates of k are in the reciprocal axes of the conventional cell.", "The remaining notes are on the crystal's structure and ground state.", "The gap of a halide in r²SCAN+rVV10 is typically 25 to 35% too narrow, by our tests."], "caution": "The crystal's structure or ground state is in some doubt; see the notes after the results.", "values": {"refractive_index_at_long_wavelengths": 1.65, "electronic_permittivity": 2.73, "refractive_index_at_589_nm": 1.67, "birefringence_at_long_wavelengths": 0.008, "birefringence_at_589_nm": 0.009, "abbe_number": 45, "onset_of_direct_absorption_at_1_per_μm_eV": 6.8, "onset_above_band_gap_eV": 0.2, "onset_of_direct_absorption_at_10_per_μm_eV": 6.85, "direct_absorption_at_589_nm_per_μm": 0, "efficiency_of_an_ideal_solar_cell_0.5_μm_thick_by_direct_absorption_percent": 0.0}, "structure": {"cell": {"a": 7.026, "b": 8.047, "c": 11.809, "beta": 122.59}, "sites": [["K", "4e", 0.2843, 0.0922, 0.7441], ["Th", "2a", 0, 0, 0], ["Cl", "4e", 0.141, 0.0381, 0.2589], ["Cl", "4e", 0.2234, 0.7101, 0.0556], ["Cl", "4e", 0.3691, 0.169, 0.0511]], "relaxed_in": "r²SCAN+rVV10", "starting_structure": "a guess, made by putting other elements into another crystal's structure, and relaxing or resizing it with learned potentials"}, "ground_state": {"method": "r²SCAN+rVV10", "program": "dft", "energy_above_hull_meV_per_atom": 49, "magnetic_order": "none"}, "notes_on_the_results": {"notes": ["Every transition is moved up by 1.28 eV, which makes the least direct gap 6.61 eV, as in HSE06. That is also its band gap, to within 0.02 eV.", "The transition across r²SCAN+rVV10's least direct gap, at a point near k = (0.5, 0.25, 0), is forbidden or nearly so: its Kane energy 2|p|²/m is under 0.01 eV. The first transition at that point whose mean Kane energy is 1 eV or more lies 0.45 eV higher.", "The polarisations' onsets lie close together: their spread, from where one reaches 1 per μm to where all do, is 0.01 eV.", "Up to 14 eV, the mean ε₂, smoothed by 0.1 eV, has peaks of 2.5 at 7.2 eV, 4.7 at 7.9 eV, 2.7 at 8.9 eV and 4.3 at 10.9 eV.", "The remaining notes are on the crystal's structure and ground state.", "The crystal's relaxation moved far from the starting structure.", "The crystal lies 49 meV per atom above another structure of this formula, one from our own calculations in space group P3."]}, "run_times": {"this_property": ["HSE06 single point with band energies (18 atoms, 12 k-points, bands at 11 k-points): 21 s on 16 vCPUs (AMD EPYC).", "r²SCAN+rVV10 single point with independent-particle optics (18 atoms, 36 k-points, 194 bands, k·p interpolation between the k-points): 23 s on 16 vCPUs (AMD EPYC).", "r²SCAN+rVV10 single point with independent-particle optics (18 atoms, 36 k-points, 1 k-point for the optics, 78 empty bands): 13 s on 16 vCPUs (AMD EPYC).", "Together these used 15 vCPU-minutes."]}}